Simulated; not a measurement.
{"film": "amorphous Sc₂O₃", "guest": "Ni", "method": "Plane-wave PAW DFT in our DFT code, at Γ, in fixed periodic cells with one added atom of the guest. Many starts were proposed by a learned potential, and r²SCAN found every structure here, with a cutoff of 330 eV, coarse grids and a held total spin. Energies are single points at those structures, with a free spin and the program's search for lower electronic states, in r²SCAN, r²SCAN+rVV10 and PBEsol at 570 eV, and in HSE06 and DD-PBE0 at 510 eV. (The cutoffs are smooth, and the program's warnings quote their upper ends, 10% higher.) Another method may prefer another site, spin or path than r²SCAN's. DD-PBE0 is PBE0 with 1/ε∞ of exact exchange, here 0.23. A full shell with a wide gap was tested for a magnetic state only in r²SCAN. There is no spin–orbit coupling, and no thermal or zero-point term. A cell's highest filled and lowest empty Kohn–Sham levels are given where they lie at the guest, shifted for its images, which can put them outside the gap.", "cells": "The film is modelled by 6 periodic cells, with no surface, which were chosen from 11 for a low energy and a wide gap. First the learned potential PET-MAD-S 1.6 quenched them from the melt at a median rate of about 300 K/ps, with springs to keep hot anions from pairing. r²SCAN, in an earlier build of our DFT code, then aged each by keeping whichever of over 100 local disturbances lowered it, and r²SCAN+rVV10 relaxed it to zero stress. This record uses 2 of them.", "check_against_measurements": "We found no measured energy of solution or charge level to check these against. Ten ions' bonds in silica, two silicate glasses and As₂Se₃ were a mean of 3.7% from those in X-ray absorption, and mostly too long, which missed our mark of 3%. The measured ions have compensating charges nearby, which these lack, and six are in a glass of another composition.", "known_errors": "Cells scatter by a median 0.14 eV, and in 10 trials another seed's first search moved the stablest energy by a mean of 0.15 eV (each about 6% of a typical one), and at worst by 0.65 eV. In cells four times as large, 9 energies at charge +1 moved by a mean of 0.02 eV (about 1%), 16 at +2 by 0.10 eV (2%), and 10 at higher charges by 0.25 eV (5%), and at worst by 0.53 eV. About a tenth of charged sites have a potential that is centred away from the guest, and can be further off. VASP's r²SCAN, at the same structures, differed from 21 energies of solution by a mean of 0.04 eV (1.5%). A search twice as hard found a site over 0.1 eV lower for 16 of 81 charges, and ended that much higher for 3. Real films have rarer and deeper sites, and other defects, than a few small cells do, and their density may differ.", "film_alone": {"atoms_in_a_cell": {"O": 63, "Sc": 42}, "density_g_per_cm3": 3.88, "r²SCAN_permittivity_at_Γ_as_a_median_of_three_cells": {"static": 20.17, "optical": 4.29}, "gap_at_Γ_eV": {"r²SCAN": 4.35, "r²SCAN+rVV10": 4.34, "PBEsol": 3.83, "HSE06": 5.58, "DD-PBE0": 6.14}}, "definitions": "An energy of solution is that of moving one atom from its own crystal (ferromagnetic fcc Ni, relaxed in each semilocal method on a dense mesh), or from the vacuum, to the lowest site found in a cell. Any electrons go to or from the middle of that method's gap. A real contact sets another Fermi level, and each eV higher adds the charge × 1 eV, so a negative energy needn't mean that the metal dissolves. A charge is the whole cell's, and needn't be the guest's oxidation state. Its images are corrected by Kumagai and Oba's scheme. Charges from −1 to +3 were tried. A learned potential relaxed over 100 starts in a cell, in its voids and its bonds, and at each charge r²SCAN relaxed the lowest few and some others. In cell 2 r²SCAN also started from low sites found there for Ir, Ru, Rh and Zn. The guest replaces no atom, so a slow reaction with the film could end lower. A charge has values only if r²SCAN leaves no loose electron, hole or spin in the film in at least half of the cells, though the film's own bonds may take up or give a pair of electrons. A level under 0 or over the gap lies in a band. Two of the film's atoms count as bonded up to 0.33 Å over their covalent radii's sum, unless both are Si, Ge, B or P and they share two or more N, O or C neighbours. A bond is listed as broken or made only if their distance also changes by over 0.5 Å, and a metal's contacts with metals, Si or Ge aren't listed.", "references'_moments_μB": {"the_free_atom": 2.0, "an_atom_of_its_crystal": {"r²SCAN": 0.7, "r²SCAN+rVV10": 0.7, "PBEsol": 0.6}}, "methods_agree_on": {"the_sign_from_its_crystal": true, "the_sign_from_the_free_atom": true}, "doubts": ["Some of these results are doubtful; see the notes after them."], "notes_on_the_results": {"doubts": ["At charge 0 in cell 1, a site that was lower only by the film's own settling was passed over.", "At charge +1 in cell 1, the film ends 1.09 eV lower in r²SCAN once the guest is taken out again, and that gain isn't counted.", "At charge +2 in cell 1, the film ends 1.09 eV lower in r²SCAN once the guest is taken out again, and that gain isn't counted.", "At charge +2 in cell 2, the film ends 0.20 eV lower in r²SCAN once the guest is taken out again, and that gain isn't counted.", "At charge +2, the cells' sites rank quite differently in PBEsol than in r²SCAN, so the mean there is probably too high, and its levels unsure.", "At charge +3 in cell 1, the film ends 1.09 eV lower in r²SCAN once the guest is taken out again, and that gain isn't counted.", "At charge +3 in cell 2, the film ends 0.20 eV lower in r²SCAN once the guest is taken out again, and that gain isn't counted."]}, "run_times": ["the guest's starting places, by geometry alone, 2 runs: 8 s each on 4 vCPUs (AMD EPYC 9845).", "relaxations with a learned potential, and not DFT, 20 runs (106 atoms): 3 to 12 s each on one shared H100.", "relaxations at each charge, in r²SCAN at the searches' cutoff, in our DFT code, 2 runs (106 atoms): 177 to 215 s each on one H100.", "relaxations at each charge, in r²SCAN at the searches' cutoff, in our DFT code, 7 runs (106 atoms): 1,216 to 2,696 s each on 4 vCPUs (AMD EPYC 9755).", "single points in r²SCAN, then r²SCAN+rVV10, then PBEsol, with the search for lower states, in our DFT code, 12 runs (105 to 106 atoms): 90 to 623 s each on 8 vCPUs (AMD EPYC, AMD EPYC 9755).", "single points in HSE06, then DD-PBE0, with the search for lower states, in our DFT code, 2 runs (105 atoms): 17 to 23 s each on one H200.", "relaxations of the film with the guest taken out, in r²SCAN at the searches' cutoff, in our DFT code, 5 runs (105 atoms): 87 to 548 s each on 4 vCPUs (AMD EPYC, AMD EPYC 9755).", "single points in r²SCAN, with the search for lower states, in our DFT code, 4 runs (105 atoms): 75 to 300 s each on 8 vCPUs (AMD EPYC, AMD EPYC 9755).", "single points in HSE06, then DD-PBE0, with the search for lower states, in our DFT code, 10 runs (106 atoms): 29 to 98 s each on one H100.", "the free atom in r²SCAN, in our DFT code (1 atoms): 366 s on 8 vCPUs (AMD EPYC).", "the free atom in r²SCAN+rVV10, in our DFT code (1 atoms): 402 s on 8 vCPUs (AMD EPYC).", "the free atom in PBEsol, in our DFT code (1 atoms): 344 s on 8 vCPUs (AMD EPYC).", "the free atom in HSE06, in our DFT code (1 atoms): 171 s on 8 vCPUs (AMD EPYC).", "the free atom in DD-PBE0, in our DFT code (1 atoms): 319 s on 8 vCPUs (AMD EPYC).", "the guest's own crystal, relaxed in r²SCAN, in our DFT code (1 atoms): 9 s on 8 vCPUs (AMD EPYC).", "the guest's own crystal, relaxed in r²SCAN+rVV10, in our DFT code (1 atoms): 8 s on 8 vCPUs (AMD EPYC).", "the guest's own crystal, relaxed in PBEsol, in our DFT code (1 atoms): 8 s on 8 vCPUs (AMD EPYC)."]}